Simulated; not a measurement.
{"formula": "Li2AgBiCl6", "space_group": "R3", "property": "band gap", "method": {"name": "HSE06, without phonons or spin–orbit coupling, but for the values that name the coupling", "program": "dft", "known_error": "In our tests on 56 compounds of Tl, Pb or Bi, HSE06 without spin–orbit coupling missed the measured gap by 0.5 eV on average, and was usually too wide."}, "notes": ["The change that spin–orbit coupling makes to the gap is from HSE06 made self-consistent with it.", "In our tests on 16 gaps under 4 eV, HSE06 with the coupling was 0.2 eV narrower than measured on average, and it can be 1 eV narrower in an ionic crystal.", "Coordinates of k are in the reciprocal axes of the conventional cell."], "values": {"band_gap_eV": 4.22, "gap_type": "indirect", "valence_top_at": "zone-boundary point k = (0, 0.5, 1)", "conduction_bottom_at": "zone-boundary point k = (0, 0, 1.5)", "least_direct_gap_eV": 4.59, "least_direct_gap_at": "zone-boundary point k = (0, 0, 1.5)", "band_gap_with_spin_orbit_eV": 3.4, "least_direct_gap_with_spin_orbit_eV": 3.51}, "structure": {"cell": {"a": 6.672, "c": 18.049}, "sites": [["Li", "3a", 0, 0, 0], ["Li", "3a", 0, 0, 0.486], ["Ag", "3a", 0, 0, 0.2015], ["Bi", "3a", 0, 0, 0.6869], ["Cl", "9b", 0.0087, 0.6329, 0.2562], ["Cl", "9b", 0.0126, 0.3723, 0.7561]], "relaxed_in": "r²SCAN", "starting_structure": "a calculated one from the Alexandria database"}, "ground_state": {"method": "r²SCAN", "program": "dft", "energy_above_hull_meV_per_atom": 2, "band_gap_eV": 3.41, "band_gap_with_spin_orbit_eV": 2.62, "magnetic_order": "none"}, "run_times": {"this_property": ["HSE06 single point with band energies, 2 runs (10 atoms): 18 s (25 k-points, bands at 6 k-points) and 24 s (16 k-points, bands at 3 k-points) on 16 vCPUs (Intel Xeon).", "HSE06+SOC single point with band energies (10 atoms, 16 k-points, bands at 3 k-points): 91 s on 16 vCPUs (Intel Xeon).", "Together these used 35 vCPU-minutes."]}}